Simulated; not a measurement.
{"formula": "Na5SnP3", "space_group": "P2_1/c", "property": "elastic stiffness", "method": {"name": "r²SCAN, from the stresses under strains of about 1% with the atoms relaxed, at 0 K", "program": "dft", "known_error": "In our tests of r²SCAN on semiconductors and insulators without moments, the bulk modulus was typically 6% from the measured one (167 crystals), and the shear modulus 4%, mostly too high (57)."}, "notes": ["The constants are the independent ones, in Voigt's notation, with x along a and y in the plane of a and b.", "The first three moduli are a polycrystal's, as Hill's means of Reuss's and Voigt's bounds, and they give the sound speeds and the Debye temperature. The hydrostatic bulk modulus is a single crystal's, in the limit of zero pressure. The minimum conductivity is Cahill's estimate of what vibrations alone would carry in the same solid fully disordered, at high temperature, and isn't the crystal's.", "An elastically stable crystal can still have unstable vibrations.", "The values leave out spin–orbit coupling.", "The remaining notes are on the crystal's structure and ground state.", "The gap in r²SCAN is typically 20 to 30% too narrow, by our tests."], "structure": {"cell": {"a": 8.275, "b": 7.417, "c": 15.613, "beta": 121.54}, "sites": [["Na", "4e", 0.0037, 0.1611, 0.0817], ["Na", "4e", 0.092, 0.0028, 0.761], ["Na", "4e", 0.2545, 0.5202, 0.0887], ["Na", "4e", 0.3158, 0.6437, 0.7426], ["Na", "4e", 0.41, 0.0383, 0.0883], ["Sn", "4e", 0.3374, 0.1468, 0.4105], ["P", "4e", 0.0604, 0.2334, 0.9175], ["P", "4e", 0.3368, 0.703, 0.9295], ["P", "4e", 0.3597, 0.2441, 0.2633]], "relaxed_in": "r²SCAN", "starting_structure": "a measured one from the Crystallography Open Database"}, "values": {"bulk_modulus_GPa": 32.4, "shear_modulus_GPa": 18.0, "young_modulus_GPa": 45.5, "poisson_ratio": 0.27, "elastically_stable": true, "elastic_constants_GPa": {"C11": 62.7, "C12": 19.3, "C13": 25.2, "C22": 48.4, "C23": 19.2, "C33": 56.4, "C44": 17.3, "C55": 16.7, "C66": 22.2, "C15": -1.5, "C25": 1.9, "C35": 2.1, "C46": 0.1}, "density_g_per_cm3": 2.66, "hydrostatic_bulk_modulus_GPa": 32.0, "bulk_modulus_bounds_GPa": [32.0, 32.8], "shear_modulus_bounds_GPa": [17.8, 18.2], "universal_anisotropy_index": 0.13, "bulk_over_shear_modulus": 1.8, "young_moduli_along_x_y_z_GPa": [48.2, 39.5, 42.9], "linear_compressibilities_along_x_y_z_per_TPa": [7.77, 13.8, 9.63], "longitudinal_sound_speed_km_per_s": 4.61, "transverse_sound_speed_km_per_s": 2.6, "mean_sound_speed_km_per_s": 2.89, "debye_temperature_K": 304, "minimum_lattice_thermal_conductivity_W_per_m_K": 0.68}, "ground_state": {"method": "r²SCAN", "program": "dft", "energy_above_hull_meV_per_atom": 0, "magnetic_order": "none"}, "run_times": {"this_property": ["r²SCAN relaxation in a fixed cell for the elastic constants, 9 runs (36 atoms, 24 k-points): from 19 s (5 steps) to 57 s (4 steps) on 16 vCPUs, summing to 5.5 min."]}}